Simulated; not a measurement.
{"formula": "La2InGaSe5", "space_group": "Cmc2_1", "property": "orbital make-up of the electronic states", "method": {"name": "r²SCAN+rVV10, with Löwdin's projections of the states", "program": "our DFT code", "known_error": "In our tests on 61 crystals, our DFT code and VASP agreed within 0.05 eV on a centre and 1 point on a share nine times in ten, but another choice of orbitals often changes a share by 10 to 60% of itself, and typically moves a centre by 0.1 eV, or by 0.3 for an early metal's d and 0.7 for a metal's p."}, "notes": ["Our DFT code projects the states on free atoms' orbitals, made orthogonal by Löwdin's method, and our own script averages over energy, so counts and shares are approximate.", "A shell's centre is the mean energy of the middle 80% of its filled states, over all its element's atoms, and its marks are the means around their 10% and 90% points. Its count includes its share of the bonds, so a formally empty shell has one too.", "Energies are from the valence-band top, and states are counted down to −12 eV, or −17 for La 5d, In 5s, In 5p, Ga 4s, Ga 4p and Se 4p. A shell may have gaps between its marks, so its centre is a mean and needn't be a level. Weight in a distant band can pull a mark far out, and the centre too.", "The shares of the highest filled and the lowest empty state are means over any states that are degenerate with them. Those within 0.3 eV can differ, since a flatter band nearby can outweigh that state.", "The rest of the states lies in shells that aren't named, such as most elements' outer s, or in no orbital, as between the atoms. Most metals' empty p shells aren't projected on, so their neighbours' counts and shares take in part of that weight.", "The d shell of La is wide enough to take in part of the neighbours' states, so its weight in the filled states can be too high.", "The f shell of La is empty in the free atom, so its count is mixed in from other states, and its weight in the filled states depends much on the projection.", "r²SCAN puts the empty f levels of La too low, so their share of the lowest empty states can be too high.", "These states are calculated without spin–orbit coupling, which would split In 5p and Se 4p."], "caution": "The crystal's structure or ground state is in some doubt; see the notes after the results.", "values": {"filled_shells": {"La 5d": {"electrons_per_atom": 1.8, "centre_eV": null, "lower_mark_eV": null, "upper_mark_eV": -1.2}, "La 4f": {"electrons_per_atom": 0.2, "centre_eV": -2.01, "lower_mark_eV": -3.7, "upper_mark_eV": -0.5}, "In 5s": {"electrons_per_atom": 1.8, "centre_eV": -2.84, "lower_mark_eV": -5.1, "upper_mark_eV": -0.2}, "In 5p": {"electrons_per_atom": 1.0, "centre_eV": null, "lower_mark_eV": null, "upper_mark_eV": -1.6}, "Ga 4s": {"electrons_per_atom": 1.0, "centre_eV": -7.84, "lower_mark_eV": -13.9, "upper_mark_eV": -5.0}, "Ga 4p": {"electrons_per_atom": 1.7, "centre_eV": null, "lower_mark_eV": null, "upper_mark_eV": -2.5}, "Se 4p": {"electrons_per_atom": 4.5, "centre_eV": -2.78, "lower_mark_eV": -4.9, "upper_mark_eV": -1.3}}, "shares_within_0.3_eV_of_the_valence_band_top_percent": {"Se 4p": 42, "In 5s": 34, "La 5d": 13, "La 4f": 4, "In 5p": 2, "Ga 4p": 1, "the rest": 4}, "shares_within_0.3_eV_of_the_conduction_band_bottom_percent": {"La 5d": 29, "Ga 4s": 25, "Se 4p": 18, "Ga 4p": 11, "La 4f": 3, "In 5s": 1, "In 5p": 1, "the rest": 12}, "shares_of_the_highest_filled_state_percent": {"Se 4p": 47, "In 5s": 32, "La 5d": 9, "La 4f": 6, "In 5p": 1, "Ga 4s": 1, "the rest": 5}, "shares_of_the_lowest_empty_state_percent": {"Ga 4s": 37, "Se 4p": 20, "Ga 4p": 13, "La 5d": 11, "La 4f": 1, "the rest": 17}}, "structure": {"cell": {"a": 4.035, "b": 21.057, "c": 11.903}, "sites": [["La", "4a", 0, 0.0896, 0], ["La", "4a", 0, 0.1198, 0.3717], ["In", "4a", 0, 0.2229, 0.6643], ["Ga", "4a", 0, 0.4365, 0.2388], ["Se", "4a", 0, 0.048, 0.6239], ["Se", "4a", 0, 0.3, 0.9764], ["Se", "4a", 0, 0.3425, 0.3497], ["Se", "4a", 0, 0.3756, 0.6737], ["Se", "4a", 0, 0.4919, 0.8998]], "relaxed_in": "r²SCAN+rVV10", "starting_structure": "a calculated one from the Alexandria database"}, "ground_state": {"method": "r²SCAN+rVV10", "program": "our DFT code", "energy_above_hull_meV_per_atom": 115, "magnetic_order": "none"}, "notes_on_the_results": {"notes": ["Part of La 5d lies far down, among the s bands, which pull its lower mark down to −11.0 eV, and can pull its centre too, which comes out at −3.56 eV, so neither is given as a value.", "Part of In 5p lies far down, among the s bands, which pull its lower mark down to −12.4 eV, and can pull its centre too, which comes out at −3.98 eV, so neither is given as a value.", "Part of Ga 4p lies far down, among the s bands, which pull its lower mark down to −13.4 eV, and can pull its centre too, which comes out at −6.16 eV, so neither is given as a value.", "The remaining notes are on the crystal's structure and ground state.", "At its size, the gap in r²SCAN+rVV10 is typically 20 to 40% too narrow, by our tests, and can be under half the real one."]}, "run_times": {"this_property": ["Our DFT code, r²SCAN+rVV10 single point with density of states (18 atoms, 192 k-points, 980-point k-mesh for the density of states): 3.5 min on 16 vCPUs (AMD EPYC)."]}}